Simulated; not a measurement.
{"formula": "Lu2O2S", "space_group": "P-3m1", "property": "orbital make-up of the electronic states", "method": {"name": "r²SCAN, with Löwdin's projections of the states", "program": "our DFT code", "known_error": "In our tests on 61 crystals, our DFT code and VASP agreed within 0.05 eV on a centre and 1 point on a share nine times in ten, but another choice of orbitals often changes a share by 10 to 60% of itself, and typically moves a centre by 0.1 eV, or by 0.3 for an early metal's d and 0.7 for a metal's p."}, "notes": ["Our DFT code projects the states on free atoms' orbitals, made orthogonal by Löwdin's method, and our own script averages over energy, so counts and shares are approximate.", "A shell's centre is the mean energy of the middle 80% of its filled states, over all its element's atoms, and its marks are the means around their 10% and 90% points. Its count includes its share of the bonds, so a formally empty shell has one too.", "What a shell has below the lowest energy that is counted, as in the 2s bands of N, O and F, is left out, so its count can be short.", "Energies are from the valence-band top, and states are counted down to −12 eV. A shell may have gaps between its marks, so its centre is a mean and needn't be a level. Weight in a distant band can pull a mark far out, and the centre too.", "The shares of the highest filled and the lowest empty state are means over any states that are degenerate with them. Those within 0.3 eV can differ, since a flatter band nearby can outweigh that state.", "The rest of the states lies in shells that aren't named, such as most elements' outer s, or in no orbital, as between the atoms. Most metals' empty p shells aren't projected on, so their neighbours' counts and shares take in part of that weight.", "The d shell of Lu is wide enough to take in part of the neighbours' states, so its weight in the filled states can be too high.", "r²SCAN puts Lu's filled 4f levels too high, so their centre is too shallow, and their share of the highest filled states can be too high.", "These states are calculated without spin–orbit coupling, which would split Lu 4f.", "The remaining notes are on the crystal's structure and ground state.", "The gap in r²SCAN is typically 20 to 30% too narrow, by our tests."], "structure": {"cell": {"a": 3.699, "c": 6.479}, "sites": [["Lu", "2d", "1/3", "2/3", 0.283], ["O", "2d", "1/3", "2/3", 0.6294], ["S", "1a", 0, 0, 0]], "relaxed_in": "r²SCAN", "starting_structure": "a calculated one from the Materials Project"}, "values": {"filled_shells": {"Lu 5d": {"electrons_per_atom": 1.4, "centre_eV": -3.38, "lower_mark_eV": -8.0, "upper_mark_eV": -1.3}, "Lu 4f": {"electrons_per_atom": 14.0, "centre_eV": -2.9, "lower_mark_eV": -3.3, "upper_mark_eV": -2.5}, "O 2p": {"electrons_per_atom": 4.9, "centre_eV": -3.1, "lower_mark_eV": -4.4, "upper_mark_eV": -1.3}, "S 3p": {"electrons_per_atom": 4.8, "centre_eV": -1.85, "lower_mark_eV": -3.8, "upper_mark_eV": -0.6}}, "shares_within_0.3_eV_of_the_valence_band_top_percent": {"S 3p": 78, "O 2p": 11, "Lu 5d": 6, "Lu 4f": 4, "the rest": 1}, "shares_within_0.3_eV_of_the_conduction_band_bottom_percent": {"Lu 5d": 76, "O 2p": 9, "S 3p": 1, "the rest": 14}, "shares_of_the_highest_filled_state_percent": {"S 3p": 83, "O 2p": 10, "Lu 4f": 4, "Lu 5d": 3, "the rest": 1}, "shares_of_the_lowest_empty_state_percent": {"Lu 5d": 86, "O 2p": 9, "the rest": 5}}, "ground_state": {"method": "r²SCAN", "program": "our DFT code", "energy_above_hull_meV_per_atom": 0, "magnetic_order": "none"}, "run_times": {"this_property": ["Our DFT code, r²SCAN single point with density of states (5 atoms, 256 k-points, 2,601-point k-mesh for the density of states): 17 s on 4 vCPUs (AMD EPYC)."]}}